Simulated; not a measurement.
{"title": "The residual resistivity of Mo3Si (A15) with vacancies on sites of Mo, 6.2 for each 100 of all its sites, which is 8% of its Mo sites", "composition, at.%": {"Si": 26.7, "Mo": 73.3}, "the perfect crystal": "Mo3Si (A15), Pm-3n (223)", "series": ["The residual resistivity of Mo3Si (A15) with vacancies on sites of Mo", "The residual resistivity of Mo3Si (A15) with defects, about 6 for each 100 of all the crystal's sites", "The residual resistivity of silicides with vacancies on sites of the other element, about 6 for each 100 of all the crystal's sites"], "method": "The Kubo–Greenwood formula, summed by our own script on the levels and velocities of plane-wave PAW DFT in VASP 6.6.1, in r²SCAN, PBEsol and LDA, all on structures that PBEsol relaxed at 400 eV on 2×2×2 k-points. Each method has one self-consistent run on each cell, on 8 other inequivalent k-points, at 400 eV, with a Gaussian smearing of 0.1 eV and the PBE PAW datasets Si and Mo. The runs have no spin, and no moments were tried. A periodic cell conducts perfectly by itself, so each one's conductivity, as a mean over directions, was summed with an added scattering rate η of 0.1 to 0.5 eV (a Lorentzian's half width), and fitted to 1/(ρ + aη) + cη. The result is the cells' mean ρ, and the extrapolation is our own. The atoms are at rest, so it leaves out phonons, as well as grain boundaries, surfaces, spin–orbit coupling and localisation beyond the cell.", "structures found by": "Three supercells of different shapes each had 48 Si and 144 Mo sites. In each, 12 random Mo atoms were taken out. Each cell was shaken and relaxed on the learned potential PET-MAD, and PBEsol then relaxed its atoms and its cell. The disorder is frozen in, and wasn't annealed. We didn't calculate whether the crystal would hold so much, or would hold it in this form, so a real film may instead have other defects, clusters or a second phase.", "our tests": "We compared about 680 of our results with about 3 defects for each 100 sites, in PBEsol, with the dilute limit by another method and program, which they needn't match exactly. In hosts with ample carriers, about 530 defects with no spin gave a median of 0.99 times that limit, with four fifths between 0.78 and 1.22 times, and all between 0.3 and 2.5. Another 70 weak scatterers, whose limit is under 5 µΩ·cm, gave 0.8 to 2.3 times, and 34 that were run with spin 0.2 to 1.9. In semimetals and other hosts with few carriers, 46 gave 0.1 to 3.3 times. That leaves out the cases that we call unresolved and ten whose guests lay in another place, and no larger amount was compared. The functionals share these errors, so their spread is no bound on them.", "lab check": "This method narrowly passed its lab check on crystals. r²SCAN (or PBEsol, for three with moments) was off by a factor of 1.32 on average, where our limit for passing is 1.35, against the measured residual resistivities of 21 crystals with 2 to 26% of vacancies or solutes. It gave 0.6 to 1.3 times the measured value, but 3.5 times for one nitride whose perfect crystal is unstable. It put in the right order all ten pairs that differ only in amount, and whose measured values differ by over 20%. None had interstitials or exchanged atoms, and none was of NiAl, TiN, Ru, Mo, Rh or Ir.", "results": {"r²SCAN": {"the residual resistivity, in µΩ·cm": 105, "the same from each cell alone, µΩ·cm": [102, 110, 103], "the same from η of 0.2 to 0.6 eV, µΩ·cm": 107, "the same for the perfect crystal, which should give zero, µΩ·cm": 2.9, "states at the Fermi level, per eV and atom": 0.51, "the perfect crystal's states there": 0.41}, "PBEsol": {"the residual resistivity, in µΩ·cm": 104, "the same from each cell alone, µΩ·cm": [102, 109, 100], "the same from η of 0.2 to 0.6 eV, µΩ·cm": 105, "the same for the perfect crystal, which should give zero, µΩ·cm": 3.2, "states at the Fermi level, per eV and atom": 0.55, "the perfect crystal's states there": 0.43}, "LDA": {"the residual resistivity, in µΩ·cm": 103, "the same from each cell alone, µΩ·cm": [102, 109, 99.3], "the same from η of 0.2 to 0.6 eV, µΩ·cm": 105, "the same for the perfect crystal, which should give zero, µΩ·cm": 3.2, "states at the Fermi level, per eV and atom": 0.55, "the perfect crystal's states there": 0.43}}, "the methods' range, as % of their mean": 2, "the resistivity over the number of defects for each 100 of all the sites, µΩ·cm": {"r²SCAN": 17, "PBEsol": 17, "LDA": 16}, "each element's rough share of the states at the Fermi level within the atoms' spheres, in r²SCAN, %": {"Si": 3, "Mo": 97}, "the relaxed cells, in PBEsol": {"density, g/cm³": 8.72, "the perfect crystal's density, g/cm³": 9.2, "swelling over the perfect crystal with as many sites, % by volume (unsure by 0.5 points or more)": -2.6, "the largest principal strain of any cell against the perfect crystal, at equal volumes, % (unsure by up to 2 points)": 0.8, "rms move of the atoms from their sites, Å": 0.08, "shortest and typical distance from an atom of the first element to the nearest of the second, Å": {"Si–Si": [3.99, 4.09], "Si–Mo": [2.54, 2.61], "Mo–Mo": [2.34, 2.42]}}, "the first cell": {"vectors, Å": [[-0.01, -9.542, -9.693], [0.0, -9.538, 9.689], [-14.43, -0.008, -0.007]], "atoms, Å": [["Si", -7.16, -12.02, 2.43], ["Si", -9.66, -14.34, 0.02], ["Si", -7.23, -7.12, -2.45], ["Si", -9.64, -9.52, -4.82], ["Si", -7.17, -7.17, 2.38], ["Si", -9.69, -9.57, -0.06], ["Si", -7.2, -7.16, 7.23], ["Si", -9.66, -9.53, 4.84], ["Si", -7.23, -2.46, -2.45], ["Si", -9.63, -4.8, -4.85], ["Si", -7.23, -11.91, -7.26], ["Si", -9.69, -4.77, -0.07], ["Si", -7.24, -11.87, -2.45], ["Si", -9.65, -14.32, -4.85], ["Si", -7.2, -16.67, 2.41], ["Si", -9.67, -19.05, -0.01], ["Si", -2.43, -11.93, 2.44], ["Si", -4.84, -14.29, 0.04], ["Si", -2.38, -7.15, -2.44], ["Si", -4.81, -9.51, -4.8], ["Si", -2.38, -7.12, 2.5], ["Si", -4.83, -9.51, -0.01], ["Si", -2.41, -7.11, 7.21], ["Si", -4.78, -9.56, 4.81], ["Si", -2.38, -2.43, -2.45], ["Si", -4.77, -4.83, -4.78], ["Si", -2.42, -11.94, -7.25], ["Si", -4.8, -4.85, 0.02], ["Si", -2.39, -11.86, -2.44], ["Si", -4.75, -4.85, 4.83], ["Si", -2.43, -16.62, 2.46], ["Si", -4.81, -19.08, -0.01], ["Si", -12.02, -11.97, 2.42], ["Si", -0.01, -14.3, 0.02], ["Si", -12.02, -7.17, -2.43], ["Si", -0.03, -9.54, -4.82], ["Si", -12.03, -7.22, 2.46], ["Si", -14.43, -9.53, -0.05], ["Si", -12.03, -7.17, 7.25], ["Si", -0.01, -9.5, 4.85], ["Si", -11.97, -2.41, -2.43], ["Si", -0.03, -4.8, -4.83], ["Si", -12.03, -2.39, 2.41], ["Si", -14.43, -4.8, -0.04], ["Si", -12.04, -11.86, -2.42], ["Si", -0.03, -4.83, 4.86], ["Si", -12.02, -16.66, 2.33], ["Si", -14.41, -19.06, -0.01], ["Mo", -9.6, -11.96, 1.21], ["Mo", -9.61, -11.93, 3.63], ["Mo", -7.24, -10.73, 0.0], ["Mo", -7.23, -13.13, -0.02], ["Mo", -8.28, -14.32, 2.45], ["Mo", -9.64, -7.14, -3.62], ["Mo", -9.65, -7.19, -1.23], ["Mo", -7.24, -8.15, -4.85], ["Mo", -6.11, -9.52, -2.42], ["Mo", -8.57, -9.52, -2.43], ["Mo", -9.62, -7.18, 1.2], ["Mo", -9.61, -7.17, 3.62], ["Mo", -7.26, -5.98, -0.01], ["Mo", -7.24, -8.34, -0.02], ["Mo", -6.01, -9.56, 2.42], ["Mo", -8.42, -9.57, 2.41], ["Mo", -9.62, -7.15, 6.04], ["Mo", -9.59, -16.7, -1.2], ["Mo", -7.21, -5.97, 4.81], ["Mo", -7.22, -8.39, 4.82], ["Mo", -6.0, -9.57, 7.24], ["Mo", -8.4, -9.56, 7.25], ["Mo", -9.62, -11.94, 6.05], ["Mo", -9.61, -2.37, -1.22], ["Mo", -7.2, -10.85, 4.83], ["Mo", -7.23, -13.3, 4.81], ["Mo", -6.1, -4.78, -2.38], ["Mo", -8.61, -4.79, -2.44], ["Mo", -9.62, -2.38, 1.21], ["Mo", -9.63, -11.92, -6.06], ["Mo", -7.21, -1.2, -0.01], ["Mo", -7.22, -3.58, 0.01], ["Mo", -6.02, -4.77, 2.43], ["Mo", -8.43, -4.78, 2.4], ["Mo", -9.64, -11.9, -3.65], ["Mo", -9.65, -11.94, -1.22], ["Mo", -7.23, -10.62, -4.85], ["Mo", -7.21, -13.09, -4.85], ["Mo", -6.03, -14.3, -2.45], ["Mo", -8.42, -14.3, -2.44], ["Mo", -9.57, -16.7, 1.18], ["Mo", -9.63, -7.17, -6.06], ["Mo", -7.21, -15.49, -0.01], ["Mo", -7.2, -17.89, -0.02], ["Mo", -6.01, -9.53, -7.27], ["Mo", -8.43, -9.52, -7.28], ["Mo", -4.81, -11.9, 1.21], ["Mo", -4.79, -11.97, 3.63], ["Mo", -2.4, -10.52, 0.02], ["Mo", -2.44, -13.0, -0.01], ["Mo", -1.32, -14.28, 2.42], ["Mo", -3.83, -14.3, 2.44], ["Mo", -4.81, -7.16, -3.55], ["Mo", -4.78, -7.16, -1.07], ["Mo", -2.41, -8.18, -4.85], ["Mo", -1.06, -9.51, -2.45], ["Mo", -3.53, -9.51, -2.41], ["Mo", -4.8, -7.17, 3.44], ["Mo", -2.43, -6.17, -0.02], ["Mo", -1.21, -9.52, 2.42], ["Mo", -3.61, -9.51, 2.42], ["Mo", -4.81, -7.19, 5.96], ["Mo", -4.82, -16.69, -1.25], ["Mo", -2.42, -8.21, 4.84], ["Mo", -1.21, -9.54, 7.28], ["Mo", -3.61, -9.55, 7.26], ["Mo", -4.8, -11.97, 6.07], ["Mo", -4.8, -2.42, -1.21], ["Mo", -2.4, -10.74, 4.85], ["Mo", -2.41, -13.28, 4.86], ["Mo", -1.11, -4.8, -2.42], ["Mo", -3.6, -4.8, -2.41], ["Mo", -4.8, -2.4, 1.21], ["Mo", -4.82, -11.93, -6.06], ["Mo", -2.4, -1.22, 0.0], ["Mo", -2.39, -3.7, 0.0], ["Mo", -1.2, -4.79, 2.41], ["Mo", -3.62, -4.8, 2.43], ["Mo", -4.82, -11.91, -3.64], ["Mo", -4.82, -11.89, -1.23], ["Mo", -2.42, -10.73, -4.86], ["Mo", -2.41, -13.27, -4.85], ["Mo", -1.23, -14.27, -2.41], ["Mo", -3.62, -14.27, -2.42], ["Mo", -4.81, -16.69, 1.21], ["Mo", -4.81, -7.14, -6.02], ["Mo", -2.45, -15.46, -0.01], ["Mo", -2.43, -17.88, -0.01], ["Mo", -1.21, -9.53, -7.27], ["Mo", -3.62, -9.52, -7.26], ["Mo", -0.03, -11.92, 1.22], ["Mo", -0.01, -11.92, 3.64], ["Mo", -12.04, -10.86, 0.03], ["Mo", -12.04, -13.33, 0.0], ["Mo", -10.76, -14.32, 2.43], ["Mo", -13.25, -14.31, 2.42], ["Mo", -14.41, -7.17, -3.66], ["Mo", -14.39, -7.18, -1.22], ["Mo", -12.05, -5.95, -4.86], ["Mo", -12.04, -8.38, -4.9], ["Mo", -14.43, -7.17, 1.19], ["Mo", -0.01, -7.16, 3.65], ["Mo", -12.04, -5.98, 0.0], ["Mo", -12.04, -8.38, 0.02], ["Mo", -10.83, -9.58, 2.41], ["Mo", -13.23, -9.58, 2.41], ["Mo", 0.0, -7.16, 6.07], ["Mo", -0.05, -16.68, -1.16], ["Mo", -12.01, -6.16, 4.85], ["Mo", -10.83, -9.53, 7.27], ["Mo", -13.21, -9.54, 7.27], ["Mo", -14.41, -11.93, 6.05], ["Mo", -14.42, -2.39, -1.21], ["Mo", -12.04, -10.55, 4.83], ["Mo", -12.03, -13.04, 4.82], ["Mo", -13.02, -4.77, -2.44], ["Mo", -0.01, -2.38, 1.21], ["Mo", -0.01, -11.95, -6.06], ["Mo", -12.03, -1.02, -0.01], ["Mo", -12.04, -3.48, 0.01], ["Mo", -10.83, -4.79, 2.4], ["Mo", -13.23, -4.8, 2.42], ["Mo", -14.43, -11.94, -3.65], ["Mo", -14.42, -11.9, -1.22], ["Mo", -12.04, -10.74, -4.91], ["Mo", -12.05, -13.24, -4.84], ["Mo", -10.84, -14.34, -2.41], ["Mo", -13.23, -14.33, -2.41], ["Mo", -0.05, -16.67, 1.18], ["Mo", -0.01, -7.15, -6.05], ["Mo", -10.84, -9.52, -7.3], ["Mo", -13.24, -9.53, -7.3]]}, "run_times": ["relaxations with the learned potential PET-MAD, and not DFT, 4 runs (180 to 192 atoms): 24 to 1,063 s each on 4 vCPUs (Intel Xeon).", "PBEsol relaxation, in VASP, 4 runs (180 to 192 atoms): 660 to 1,897 s each on 32 vCPUs (AMD EPYC, Intel Xeon).", "r²SCAN single point with optical matrix elements, in VASP, 6 runs (180 to 192 atoms): 1,639 to 2,783 s each on 32 vCPUs (AMD EPYC, Intel Xeon).", "PBEsol single point with optical matrix elements, in VASP, 6 runs (180 to 192 atoms): 1,026 to 1,716 s each on 32 vCPUs (AMD EPYC, Intel Xeon).", "LDA single point with optical matrix elements, in VASP, 6 runs (180 to 192 atoms): 816 to 1,867 s each on 32 vCPUs (AMD EPYC, Intel Xeon)."]}